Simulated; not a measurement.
{"formula": "Ba4Ag3", "space_group": "R-3m", "property": "optical response and colour of a metal", "method": {"name": "r²SCAN", "program": "dft", "known_error": "In our tests on 21 metals, its reflectance near 633 nm missed the measured one by 4 percentage points in the median, but by 19 to 28 in copper, TiN and AuAl₂, and in an earlier test by 38 in VN."}, "notes": ["The spectrum is that of independent particles, without local fields or spin–orbit coupling. The free electrons' damping isn't calculated, but taken as 0.1 eV. The transitions between bands are smeared by 0.1 eV, and their lifetimes, which would smooth peaks and dips, are left out.", "A reflectance is a flat surface's at normal incidence, and the colour is that of its mirror reflection in daylight. They and ε are means over polarisations. The film is free-standing and has that mean ε, and the sunlight is AM1.5G. The sphere is far smaller than the wavelength, and a value for a range is a mean over photon energy. The dip is the lowest clear local minimum from 390 to 750 nm, and its place is only rough.", "r²SCAN puts the filled d bands of Ag too high, so any transitions from them begin too low, in a true metal by some tenths of an eV.", "The lowest plasmon is taken as the first energy at which ε₁ rises through zero with an ε₂ under 2, or under 5 if that zero is sharp. The strongest peak of energy loss can lie far higher."], "structure": {"cell": {"a": 5.749, "c": 28.447}, "sites": [["Ba", "6c", 0, 0, 0.1231], ["Ba", "6c", 0, 0, 0.373], ["Ag", "3a", 0, 0, 0], ["Ag", "6c", 0, 0, 0.2485]], "relaxed_in": "r²SCAN", "starting_structure": "a calculated one from the Alexandria database"}, "values": {"unscreened_plasma_energy_of_free_electrons_eV": 2.82, "polarisation_of_plasmon_and_onset": "none, as they are those of the mean ε", "lowest_plasmon_eV": 2.02, "interband_onset_eV": null, "width_of_clear_window_above_plasmon_eV": 0.0, "reflectance_percent": {"450 nm": 39, "550 nm": 29, "633 nm": 36, "650 nm": 43}, "permittivity_at_633_nm": {"ε1": -1.2, "ε2": 3.3}, "dip_in_reflectance": {"wavelength_nm": 600, "reflectance_percent": 17}, "interband_ε2": {"0.5 eV": 67, "0.75 eV": 29, "1 eV": 21, "1.25 eV": 11, "1.5 eV": 7.3, "2 eV": 3.0, "3 eV": 7.2, "5 eV": 3.5}, "plasmonic_quality_−ε1/ε2_at_633_nm": 0.36, "colour_CIELAB": {"L*": 60, "a*": -1, "b*": -15, "C*": 15}, "sunlight_absorbed_by_an_opaque_piece_percent": 47, "daylight_through_a_10_nm_film_percent": 56, "width_of_hyperbolic_range_eV": 0.0, "absorption_of_a_small_sphere_in_water_um2_per_um3": {"400 to 700 nm": 30, "700 to 1350 nm": 14}, "mean_interband_ε2_from_800_to_2500_nm": 24}, "ground_state": {"method": "r²SCAN", "program": "dft", "energy_above_hull_meV_per_atom": 40, "magnetic_order": "none"}, "notes_on_the_results": {"notes": ["With the transitions between bands, the lowest plasmon lies at 2.02 eV, where the mean ε₁ rises through zero and ε₂, with the free electrons' part, is 3.0. With such a loss a zero counts only if its width is under a fifth of its energy, and this one's width is 0.26 eV, which depends on the assumed damping. By axis, the lowest plasmons are: 2.01 eV across c and 2.02 eV along c.", "Up to 8 eV, the mean ε₂ of the transitions between bands has local peaks of 9.1 at 2.5 eV, 3.7 at 5.1 eV and 1.7 at 7.0 eV. It is already over 1 at 0.3 eV, the lowest energy that is looked at, so no onset is given. It is over 1 at the plasmon, so no clear window, in which it would stay under 1, opens there.", "At 633 nm, depending on the polarisation, it reflects 35% across c and 38% along c, a contrast of 4 points by the unrounded values.", "Between 0.5 and 5 eV, a small sphere of it in water absorbs with its most prominent peak at 4.15 eV, where its cross-section for each volume is 117 μm² per μm³ and ε is −2.0 + 2.7i. The sphere's plasmon needs ε₁ near −3.5 and a small ε₂.", "From 2.52 eV to 2.80 eV, ε₁ is negative for one polarisation and positive for another, and that is the widest of several such stretches. But to count as hyperbolic it has to be larger in size than ε₂ in both, and no such range is 0.05 eV wide. Within that stretch it comes nearest at 2.64 eV, where ε is 1.0 + 8.5i across c and −0.78 + 7.9i along c."]}, "run_times": {"this_property": ["r²SCAN single point with independent-particle optics (7 atoms, 256 k-points, 142 bands, k·p interpolation between the k-points): 69 s on 4 vCPUs (Intel Xeon)."]}}